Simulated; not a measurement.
{"formula": "(NH4)2PaF7", "space_group": "P2_1/c", "property": "surface energy and band edges", "of": {"face": "(0 0 1)", "termination": "half a plane of H, with H at 0.27 Å beneath it as cut"}, "method": {"name": "r²SCAN+rVV10 on a slab, with HSE06 for the band edges that are marked so", "program": "dft", "known_error": "In our tests on ten faces, ionisation energies were on average 0.4 eV off in HSE06 and 0.8 in r²SCAN, and up to 1.1 and 1.7 too low (MgO), and seven faces' affinities 0.3 and 0.4 eV off on average, and up to 0.9 and 1.2; the surface energy is untested."}, "notes": ["The band edges are the crystal's own, and leave out the face's states in the gap.", "Layers, chains or molecules can stay where the learned potential left them, with forces under the limit, so the outer atoms' moves are unsure.", "The cut leaves half of one plane on each side, and a face that ends in a whole plane can have very different values.", "The slab is bare and stoichiometric. A learned potential (PET-OMat) chose its cut and starting positions, from which r²SCAN+rVV10 relaxed it, with its middle held. A reconstruction may have been missed.", "The remaining notes are on the crystal's structure and ground state.", "Few compounds of Pa have been made, so a missing competing phase is likelier than usual.", "Where empty 5f levels set the gap, that in r²SCAN+rVV10 can be far narrower than a hybrid functional's, and we haven't tested it against measurement.", "With spin–orbit coupling a gap in r²SCAN+rVV10 is usually too narrow, so it needn't be nearer the real one than the gap without."], "caution": "The crystal's structure or ground state is in some doubt; see the notes after the results.", "values": {"surface_energy_J_per_m2": 0.35, "ionisation_energy_eV": 7.95, "electron_affinity_eV": 3.32, "ionisation_energy_hse06_eV": 9.0, "electron_affinity_hse06_eV": 2.69, "gap_at_face_eV": 4.54, "empty_surface_states_below_conduction_bottom_eV": 0.1, "tensile_surface_stress_averaged_over_directions_N_per_m": 0.2, "outer_atoms_move_out_from_slab_middle_A": {"H": -0.12}}, "structure": {"cell": {"a": 8.069, "b": 6.838, "c": 11.717, "beta": 90.36}, "sites": [["N", "4e", 0.0567, 0.0356, 0.3283], ["N", "4e", 0.4355, 0.5162, 0.1698], ["H", "4e", 0.0287, 0.5578, 0.1085], ["H", "4e", -0.0012, 0.0504, 0.2508], ["H", "4e", 0.1082, 0.6015, 0.8342], ["H", "4e", 0.1489, 0.1384, 0.336], ["H", "4e", 0.3491, 0.5937, 0.2157], ["H", "4e", 0.3756, 0.0918, 0.6252], ["H", "4e", 0.5203, 0.0422, 0.7262], ["H", "4e", 0.4951, 0.6105, 0.1164], ["Pa", "4e", 0.2473, 0.5246, 0.4951], ["F", "4e", 0.0001, 0.5781, 0.5943], ["F", "4e", 0.1856, 0.2461, 0.0783], ["F", "4e", 0.2016, 0.6652, 0.019], ["F", "4e", 0.2065, 0.6638, 0.3246], ["F", "4e", 0.3156, 0.1923, 0.8657], ["F", "4e", 0.3284, 0.5786, 0.6673], ["F", "4e", 0.4911, 0.6647, 0.4551]], "relaxed_in": "r²SCAN+rVV10", "starting_structure": "a measured one from the Crystallography Open Database", "slab": {"atoms": 144, "thickness_A": 23.4, "surface_cell": {"a": 6.84, "b": 8.07, "gamma": 90.0}}}, "ground_state": {"method": "r²SCAN+rVV10", "program": "dft", "energy_above_hull_meV_per_atom": 0, "magnetic_order": "none"}, "notes_on_the_results": {"notes": ["The cut breaks only long contacts and hydrogen bonds, 10.9 H–F (1.76 to 2.03 Å) and 3.6 H···F (2.03 Å) per nm², for the two new faces together.", "The values leave out spin–orbit coupling, which takes the crystal's gap from 4.64 to 4.30 eV, and can move both band edges.", "The remaining notes are on the crystal's structure and ground state.", "The ground state's band edges weren't searched for again with spin–orbit coupling, so its gap with that may be too wide."]}, "run_times": {"this_property": ["The learned potential PET-OMat, first guess at the structure, which DFT may not use (72 atoms): 40 s on 4 vCPUs (AMD EPYC).", "The learned potential PET-OMat, screening and relaxations of candidate slabs, 5 runs: from 9 s (at most 128 atoms) to 20 min (at most 200 atoms, 6 faces) on 16 vCPUs, summing to 36 min.", "r²SCAN+rVV10 relaxation in a fixed cell, 8 runs (6 k-points, cell with vacuum): from 60 s (144 atoms, 12 steps) to 5.8 min (216 atoms, 13 steps) on 16 vCPUs, summing to 17 min.", "r²SCAN+rVV10 single point, 15 runs: from 21 s (72 atoms, 18 k-points) to 2.1 min (216 atoms, 6 k-points, cell with vacuum) on 16 vCPUs, summing to 15 min.", "r²SCAN+rVV10 single point with band energies, 6 runs: from 6 s (72 atoms, 8 k-points, bands at 1 k-point) to 4.6 min (216 atoms, 6 k-points, bands at 17 k-points, cell with vacuum) on 16 vCPUs, summing to 15 min.", "HSE06 single point with band energies (72 atoms, 8 k-points, bands at 1 k-point): 4.0 min on 16 vCPUs (Intel Xeon).", "HSE06 single point, 3 runs (144 atoms, cell with vacuum): from 67 min (2 k-points) to 3.9 h (4 k-points) on 32 vCPUs, summing to 6.3 h.", "HSE06 single point (72 atoms, 4 k-points, cell with vacuum): 5.5 min on 16 vCPUs (AMD EPYC).", "Together these used 225 vCPU-hours.", "These runs were for 4 cuts of its faces together."]}}